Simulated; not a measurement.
{"formula": "TiO2", "space_group": "P4_2/mnm", "property": "the gap in a hybrid whose share of exact exchange follows the crystal's screening", "method": {"name": "a dielectric-dependent hybrid, starting from the crystal as relaxed in r²SCAN", "program": "dft", "run_in": "DD-r²SCANH", "in_general": "DD-r²SCANH is r²SCAN with a share 1/ε∞ of exact exchange at every range. Elements beyond Ni bring spin–orbit coupling, except beside some lanthanides. Zero-point motion, narrowing wide gaps by up to 1 eV, is omitted. Allowing for both, over 39 solids (Riemelmoser et al., 2026, Nat. Commun. 17, 8323) its mean error was 0.1 eV for gaps under 4.5 eV and 0.4 above. HSE06 rivals it only below 2 eV. The DFT code gives the permittivity and the levels, and our own scripts find the band edges among them.", "caveats": ["This hybrid has no fitted number, but its authors chose r²SCAN as its base by agreement with measured band gaps, and this crystal may have been among those compared."]}, "notes": ["The DFT code calculated the crystal as relaxed in r²SCAN, with no atom moved, in the dielectric-dependent hybrid DD-r²SCANH, which here is r²SCAN with 14.3% exact exchange at every range."], "values": {"band_gap_by_DD-r²SCANH_in_eV": 3.45, "excess_of_the_least_direct_gap_over_the_band_gap_by_DD-r²SCANH_in_eV": 0, "electronic_permittivity_by_r²SCAN": 7.0}, "structure": {"cell": {"a": 4.597, "c": 2.953}, "sites": [["Ti", "2a", 0, 0, 0], ["O", "4f", 0.3046, 0.3046, 0]], "relaxed_in": "r²SCAN", "starting_structure": "a measured one from the Crystallography Open Database"}, "notes_on_the_results": {"notes": ["That share is the inverse of the electronic permittivity, which by perturbation theory in r²SCAN is 7.00, the mean of the principal values 6.58, 6.58 and 7.82.", "Band gap in DD-r²SCANH, without spin–orbit coupling: 3.45 eV, direct, at Γ."]}, "run_times": {"this_calculation": ["r²SCAN DFPT permittivity and Born charges with their ground state (6 atoms, 216 k-points, 288-point k-mesh for the field's response in a reduced basis): 90 s on 4 vCPUs (Intel Xeon).", "r²SCAN-based global hybrid single point with band energies (6 atoms, 200 k-points, bands at 3 k-points): 37 s on 16 vCPUs (Intel Xeon).", "Together these used 16 vCPU-minutes."]}}